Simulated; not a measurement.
{"material": "amorphous Er₀.₆Al₀.₄O₁.₀₉N₀.₂₇ on GaN", "family": "amorphous insulators on GaN and silicon carbide", "design": {"channel": "GaN", "host": "Er", "guest": "Al", "share": 0.4, "nitrogen": 0.2}, "what": "one periodic stack of amorphous Er₀.₆Al₀.₄O₁.₀₉N₀.₂₇ and GaN(0001), with two interfaces", "formula": "Al20Er30Ga120H18N136O60", "method": "Quenched from the melt with the learned potential PET-MAD, and partly relaxed in r²SCAN (our DFT code) with the channel's inner planes held. The barriers use this stack's line-up, HSE06 edges for the channel, and dielectric-dependent PBE0 edges for the vibrating glass. The channel is two mirrored halves, whose backs are capped with hydrogen and face each other across a gap.", "check_against_measurements": {"summary": "Barriers for holes were compared with 18 photoemission values from three groups, mostly of simple oxides on GaN. A change of insulator within one group's values was 0.63 eV off, against 1.03 eV for predicting no change, but among the metal oxides alone it was hardly better than predicting no change. Barriers for electrons failed the same check (1.6 eV off, no better than no change), and oxynitrides, the interface's own dipole and the other properties are unchecked.", "properties": {"barrier for holes": {"bar": "missed, with an error in a change of 0.63 eV, where 0.5 was allowed and predicting no change gives 1.03", "least_change_taken_as_resolved": "0.65 eV"}}, "failed": {"barrier for electrons": "an error in a change of 1.63 eV, against a bar of 0.50 and 1.60 for predicting no change"}}, "known_limit": "Against 12 measured cases on GaN and SiC, ten of this method's conduction edges were within about 0.8 eV, as often high as low. MgO's was about 3 eV too low, and that of an oxide of Al and Ti 1.5 eV too high. So a change in the barrier for electrons between insulators was no better than predicting none. Where our DFT code holds a lanthanide's 4f shell in the core, it uses pslibrary's PAW files with an added f projector. That projector was set by agreement with VASP, so a repeat in VASP isn't wholly independent.", "caveats": ["The learned potential treated Er as Y. DFT has Er with its 4f shell in the core, so the edges leave out any 4f levels.", "By our own rule, a cell is partly crystallised if its cations' strongest Bragg peak is over half a perfect crystal's. Glassy ones have 0.15 to 0.4 of it, and some lie between.", "The hybrid's gaps of these glasses can miss those of real films by about 2 eV either way. Silica's is 9.9 eV against a measured 8.9 (Afanas'ev and Stesmans, 2000), and MgO's barriers on GaN are 2.3 eV for holes and 0.1 for electrons, against a measured 1.2 and 2.8 (Supardan and colleagues, 2019)."], "quench_ps": 13.8, "partly_crystallised": false, "strongest_bragg_peak_of_the_cations": 0.271, "barriers_ev": {"electrons": 1.117, "holes": 0.334}, "r2scan_gap_at_one_k_point_ev": 1.618, "largest_force_left_ev_angstrom": 0.297, "structure_from_learned_potential": {"lattice_angstrom": [[9.567, 5.524, 0.0], [-9.567, 5.524, 0.0], [0.0, 0.0, 47.672]], "sites_fractional": [["Ga", 0.0049, 0.5125, 0.5908], ["Ga", 0.196, 0.8494, 0.5908], ["Ga", 0.9982, 0.9922, 0.5889], ["Ga", 0.1626, 0.3359, 0.5789], ["Ga", 0.3309, 0.6653, 0.5859], ["Ga", 0.3265, 0.1741, 0.5885], ["Ga", 0.505, 0.4976, 0.5877], ["Ga", 0.6571, 0.8306, 0.589], ["Ga", 0.483, 0.994, 0.5904], ["Ga", 0.6665, 0.3281, 0.591], ["Ga", 0.8327, 0.6675, 0.5914], ["Ga", 0.8389, 0.1598, 0.5914], ["N", 0.1693, 0.6728, 0.5747], ["N", 0.3346, 0.0164, 0.5726], ["N", 0.1573, 0.1651, 0.5737], ["N", 0.3372, 0.4986, 0.5737], ["N", 0.4943, 0.8339, 0.574], ["N", 0.5026, 0.3319, 0.5757], ["N", 0.6684, 0.6675, 0.5753], ["N", 0.8307, 0.9922, 0.5753], ["N", 0.6655, 0.1592, 0.5782], ["N", 0.8308, 0.4992, 0.577], ["N", 0.0087, 0.8289, 0.5774], ["N", 0.9964, 0.34, 0.5747], ["Ga", 0.1662, 0.6678, 0.5341], ["Ga", 0.3333, 0.0011, 0.5332], ["Ga", 0.1657, 0.1638, 0.5327], ["Ga", 0.3363, 0.502, 0.5325], ["Ga", 0.5002, 0.8346, 0.5338], ["Ga", 0.5008, 0.3324, 0.5345], ["Ga", 0.6682, 0.6677, 0.5345], ["Ga", 0.8329, 0.999, 0.5346], ["Ga", 0.6658, 0.165, 0.5358], ["Ga", 0.8324, 0.5001, 0.5354], ["Ga", 0.0016, 0.8317, 0.5354], ["Ga", 0.9961, 0.334, 0.5334], ["N", 0.0, 0.5, 0.5207], ["N", 0.1667, 0.8333, 0.5207], ["N", 0.0, 0.0, 0.5207], ["N", 0.1667, 0.3333, 0.5207], ["N", 0.3333, 0.6667, 0.5207], ["N", 0.3333, 0.1667, 0.5207], ["N", 0.5, 0.5, 0.5207], ["N", 0.6667, 0.8333, 0.5207], ["N", 0.5, 0.0, 0.5207], ["N", 0.6667, 0.3333, 0.5207], ["N", 0.8333, 0.6667, 0.5207], ["N", 0.8333, 0.1667, 0.5207], ["Ga", 0.0, 0.5, 0.4796], ["Ga", 0.1667, 0.8333, 0.4796], ["Ga", 0.0, 0.0, 0.4796], ["Ga", 0.1667, 0.3333, 0.4796], ["Ga", 0.3333, 0.6667, 0.4796], ["Ga", 0.3333, 0.1667, 0.4796], ["Ga", 0.5, 0.5, 0.4796], ["Ga", 0.6667, 0.8333, 0.4796], ["Ga", 0.5, 0.0, 0.4796], ["Ga", 0.6667, 0.3333, 0.4796], ["Ga", 0.8333, 0.6667, 0.4796], ["Ga", 0.8333, 0.1667, 0.4796], ["N", 0.1667, 0.6667, 0.4662], ["N", 0.3333, 1.0, 0.4662], ["N", 0.1667, 0.1667, 0.4662], ["N", 0.3333, 0.5, 0.4662], ["N", 0.5, 0.8333, 0.4662], ["N", 0.5, 0.3333, 0.4662], ["N", 0.6667, 0.6667, 0.4662], ["N", 0.8333, 1.0, 0.4662], ["N", 0.6667, 0.1667, 0.4662], ["N", 0.8333, 0.5, 0.4662], ["N", 0.0, 0.8333, 0.4662], ["N", 1.0, 0.3333, 0.4662], ["Ga", 0.1667, 0.6667, 0.4251], ["Ga", 0.3333, 1.0, 0.4251], ["Ga", 0.1667, 0.1667, 0.4251], ["Ga", 0.3333, 0.5, 0.4251], ["Ga", 0.5, 0.8333, 0.4251], ["Ga", 0.5, 0.3333, 0.4251], ["Ga", 0.6667, 0.6667, 0.4251], ["Ga", 0.8333, 1.0, 0.4251], ["Ga", 0.6667, 0.1667, 0.4251], ["Ga", 0.8333, 0.5, 0.4251], ["Ga", 0.0, 0.8333, 0.4251], ["Ga", 1.0, 0.3333, 0.4251], ["N", 0.0, 0.5, 0.4117], ["N", 0.1667, 0.8333, 0.4117], ["N", 0.0, 0.0, 0.4117], ["N", 0.1667, 0.3333, 0.4117], ["N", 0.3333, 0.6667, 0.4117], ["N", 0.3333, 0.1667, 0.4117], ["N", 0.5, 0.5, 0.4117], ["N", 0.6667, 0.8333, 0.4117], ["N", 0.5, 0.0, 0.4117], ["N", 0.6667, 0.3333, 0.4117], ["N", 0.8333, 0.6667, 0.4117], ["N", 0.8333, 0.1667, 0.4117], ["Ga", 0.0, 0.5, 0.3706], ["Ga", 0.1667, 0.8333, 0.3706], ["Ga", 0.0, 0.0, 0.3706], ["Ga", 0.1667, 0.3333, 0.3706], ["Ga", 0.3333, 0.6667, 0.3706], ["Ga", 0.3333, 0.1667, 0.3706], ["Ga", 0.5, 0.5, 0.3706], ["Ga", 0.6667, 0.8333, 0.3706], ["Ga", 0.5, 0.0, 0.3706], ["Ga", 0.6667, 0.3333, 0.3706], ["Ga", 0.8333, 0.6667, 0.3706], ["Ga", 0.8333, 0.1667, 0.3706], ["N", 0.1667, 0.6667, 0.3572], ["N", 0.3333, 1.0, 0.3572], ["N", 0.1667, 0.1667, 0.3572], ["N", 0.3333, 0.5, 0.3572], ["N", 0.5, 0.8333, 0.3572], ["N", 0.5, 0.3333, 0.3572], ["N", 0.6667, 0.6667, 0.3572], ["N", 0.8333, 1.0, 0.3572], ["N", 0.6667, 0.1667, 0.3572], ["N", 0.8333, 0.5, 0.3572], ["N", 0.0, 0.8333, 0.3572], ["N", 1.0, 0.3333, 0.3572], ["H", 0.3333, 1.0, 0.3358], ["H", 0.1667, 0.1667, 0.3358], ["H", 0.3333, 0.5, 0.3358], ["H", 0.5, 0.8333, 0.3358], ["H", 0.6667, 0.6667, 0.3358], ["H", 0.6667, 0.1667, 0.3358], ["H", 0.8333, 0.5, 0.3358], ["H", 0.0, 0.8333, 0.3358], ["H", 1.0, 0.3333, 0.3358], ["Ga", 0.9998, 0.498, 0.998], ["Ga", 0.1741, 0.8386, 0.9992], ["Ga", 0.0111, 0.0066, 0.9995], ["Ga", 0.1676, 0.3324, 0.0023], ["Ga", 0.3356, 0.6665, 0.007], ["Ga", 0.3376, 0.1662, 0.9999], ["Ga", 0.4993, 0.4981, 0.9973], ["Ga", 0.6753, 0.832, 0.9983], ["Ga", 0.5041, 0.0003, 0.9997], ["Ga", 0.6689, 0.3382, 0.0011], ["Ga", 0.8444, 0.6722, 0.9984], ["Ga", 0.8369, 0.1674, 0.0056], ["N", 0.1673, 0.6658, 0.0131], ["N", 0.3397, 1.0, 0.0137], ["N", 0.1732, 0.1695, 0.0145], ["N", 0.3354, 0.5002, 0.0143], ["N", 0.5071, 0.8333, 0.0126], ["N", 0.5013, 0.3339, 0.0138], ["N", 0.6711, 0.6654, 0.0122], ["N", 0.8373, 0.0008, 0.0136], ["N", 0.6695, 0.1682, 0.0133], ["N", 0.839, 0.504, 0.0137], ["N", 0.0081, 0.8377, 0.0137], ["N", 0.0007, 0.3354, 0.0144], ["Ga", 0.1647, 0.6667, 0.0548], ["Ga", 0.3335, 0.0, 0.0544], ["Ga", 0.1675, 0.166, 0.0548], ["Ga", 0.3346, 0.4987, 0.0554], ["Ga", 0.503, 0.8351, 0.0548], ["Ga", 0.4996, 0.3335, 0.0542], ["Ga", 0.6673, 0.6656, 0.0533], ["Ga", 0.8341, 0.9987, 0.0549], ["Ga", 0.666, 0.1674, 0.055], ["Ga", 0.8343, 0.5014, 0.0542], ["Ga", 0.0007, 0.8334, 0.0541], ["Ga", 0.0009, 0.3352, 0.0554], ["N", 0.0, 0.5, 0.0679], ["N", 0.1667, 0.8333, 0.0679], ["N", 0.0, 0.0, 0.0679], ["N", 0.1667, 0.3333, 0.0679], ["N", 0.3333, 0.6667, 0.0679], ["N", 0.3333, 0.1667, 0.0679], ["N", 0.5, 0.5, 0.0679], ["N", 0.6667, 0.8333, 0.0679], ["N", 0.5, 0.0, 0.0679], ["N", 0.6667, 0.3333, 0.0679], ["N", 0.8333, 0.6667, 0.0679], ["N", 0.8333, 0.1667, 0.0679], ["Ga", 0.0, 0.5, 0.109], ["Ga", 0.1667, 0.8333, 0.109], ["Ga", 0.0, 0.0, 0.109], ["Ga", 0.1667, 0.3333, 0.109], ["Ga", 0.3333, 0.6667, 0.109], ["Ga", 0.3333, 0.1667, 0.109], ["Ga", 0.5, 0.5, 0.109], ["Ga", 0.6667, 0.8333, 0.109], ["Ga", 0.5, 0.0, 0.109], ["Ga", 0.6667, 0.3333, 0.109], ["Ga", 0.8333, 0.6667, 0.109], ["Ga", 0.8333, 0.1667, 0.109], ["N", 0.1667, 0.6667, 0.1224], ["N", 0.3333, 1.0, 0.1224], ["N", 0.1667, 0.1667, 0.1224], ["N", 0.3333, 0.5, 0.1224], ["N", 0.5, 0.8333, 0.1224], ["N", 0.5, 0.3333, 0.1224], ["N", 0.6667, 0.6667, 0.1224], ["N", 0.8333, 1.0, 0.1224], ["N", 0.6667, 0.1667, 0.1224], ["N", 0.8333, 0.5, 0.1224], ["N", 0.0, 0.8333, 0.1224], ["N", 1.0, 0.3333, 0.1224], ["Ga", 0.1667, 0.6667, 0.1634], ["Ga", 0.3333, 1.0, 0.1634], ["Ga", 0.1667, 0.1667, 0.1634], ["Ga", 0.3333, 0.5, 0.1634], ["Ga", 0.5, 0.8333, 0.1634], ["Ga", 0.5, 0.3333, 0.1634], ["Ga", 0.6667, 0.6667, 0.1634], ["Ga", 0.8333, 1.0, 0.1634], ["Ga", 0.6667, 0.1667, 0.1634], ["Ga", 0.8333, 0.5, 0.1634], ["Ga", 0.0, 0.8333, 0.1634], ["Ga", 1.0, 0.3333, 0.1634], ["N", 0.0, 0.5, 0.1769], ["N", 0.1667, 0.8333, 0.1769], ["N", 0.0, 0.0, 0.1769], ["N", 0.1667, 0.3333, 0.1769], ["N", 0.3333, 0.6667, 0.1769], ["N", 0.3333, 0.1667, 0.1769], ["N", 0.5, 0.5, 0.1769], ["N", 0.6667, 0.8333, 0.1769], ["N", 0.5, 0.0, 0.1769], ["N", 0.6667, 0.3333, 0.1769], ["N", 0.8333, 0.6667, 0.1769], ["N", 0.8333, 0.1667, 0.1769], ["Ga", 0.0, 0.5, 0.2179], ["Ga", 0.1667, 0.8333, 0.2179], ["Ga", 0.0, 0.0, 0.2179], ["Ga", 0.1667, 0.3333, 0.2179], ["Ga", 0.3333, 0.6667, 0.2179], ["Ga", 0.3333, 0.1667, 0.2179], ["Ga", 0.5, 0.5, 0.2179], ["Ga", 0.6667, 0.8333, 0.2179], ["Ga", 0.5, 0.0, 0.2179], ["Ga", 0.6667, 0.3333, 0.2179], ["Ga", 0.8333, 0.6667, 0.2179], ["Ga", 0.8333, 0.1667, 0.2179], ["N", 0.1667, 0.6667, 0.2313], ["N", 0.3333, 1.0, 0.2313], ["N", 0.1667, 0.1667, 0.2313], ["N", 0.3333, 0.5, 0.2313], ["N", 0.5, 0.8333, 0.2313], ["N", 0.5, 0.3333, 0.2313], ["N", 0.6667, 0.6667, 0.2313], ["N", 0.8333, 1.0, 0.2313], ["N", 0.6667, 0.1667, 0.2313], ["N", 0.8333, 0.5, 0.2313], ["N", 0.0, 0.8333, 0.2313], ["N", 1.0, 0.3333, 0.2313], ["H", 0.3333, 1.0, 0.2527], ["H", 0.1667, 0.1667, 0.2527], ["H", 0.3333, 0.5, 0.2527], ["H", 0.5, 0.8333, 0.2527], ["H", 0.6667, 0.6667, 0.2527], ["H", 0.6667, 0.1667, 0.2527], ["H", 0.8333, 0.5, 0.2527], ["H", 0.0, 0.8333, 0.2527], ["H", 1.0, 0.3333, 0.2527], ["N", 0.8982, 0.1687, 0.6288], ["O", 0.6731, 0.8446, 0.7451], ["N", 0.5556, 0.2539, 0.8608], ["O", 0.3304, 0.0005, 0.8819], ["N", 0.3684, 0.7448, 0.7374], ["Er", 0.5139, 0.4005, 0.8332], ["Er", 0.2486, 0.6456, 0.8978], ["Al", 0.6995, 0.2752, 0.8378], ["O", 0.0933, 0.7873, 0.733], ["O", 0.797, 0.2347, 0.6925], ["O", 0.3642, 0.4734, 0.7295], ["O", 0.8627, 0.8672, 0.9107], ["Al", 0.6515, 0.7554, 0.8265], ["Er", 0.9273, 0.5902, 0.8776], ["N", 0.813, 0.8755, 0.8065], ["O", 0.4568, 0.838, 0.9065], ["O", 0.8562, 0.512, 0.6805], ["Al", 0.0448, 0.9636, 0.6963], ["O", 0.1426, 0.4597, 0.7692], ["O", 0.82, 0.674, 0.6313], ["O", 0.5069, 0.5019, 0.6273], ["O", 0.1395, 0.6392, 0.858], ["Er", 0.3768, 0.1094, 0.6543], ["O", 0.6025, 0.1214, 0.9085], ["Er", 0.1008, 0.2005, 0.6449], ["O", 0.2843, 0.6646, 0.8037], ["O", 0.2039, 0.7021, 0.675], ["O", 0.3262, 0.1445, 0.9619], ["Er", 0.8634, 0.3289, 0.6484], ["O", 0.2705, 0.1211, 0.8219], ["Er", 0.8346, 0.0537, 0.7152], ["Er", 0.0736, 0.4887, 0.8218], ["Al", 0.1491, 0.0743, 0.7545], ["N", 0.4811, 0.0314, 0.6859], ["Al", 0.443, 0.8188, 0.8125], ["O", 0.3412, 0.3229, 0.8638], ["O", 0.3673, 0.39, 0.8004], ["Al", 0.537, 0.8938, 0.7506], ["Er", 0.1947, 0.9002, 0.8428], ["O", 0.0172, 0.2575, 0.7304], ["Er", 0.166, 0.469, 0.7144], ["O", 0.3945, 0.9346, 0.8295], ["Al", 0.1804, 0.5693, 0.6498], ["O", 0.1458, 0.3246, 0.9646], ["Er", 0.3649, 0.5505, 0.7734], ["O", 0.4624, 0.3026, 0.6793], ["Al", 0.8769, 0.8617, 0.947], ["O", 0.7132, 0.1257, 0.8412], ["O", 0.8609, 0.2282, 0.9413], ["Er", 0.4154, 0.0869, 0.791], ["Al", 0.7164, 0.7757, 0.7743], ["O", 0.5479, 0.8175, 0.842], ["Er", 0.8613, 0.6634, 0.7243], ["O", 0.157, 0.0896, 0.8904], ["Er", 0.1479, 0.6927, 0.7674], ["Er", 0.2836, 0.8675, 0.7084], ["O", 0.9803, 0.8081, 0.8612], ["Er", 0.6441, 0.4765, 0.6585], ["O", 0.014, 0.9808, 0.6274], ["O", 0.8649, 0.4262, 0.8442], ["N", 0.7704, 0.4347, 0.9098], ["O", 0.6479, 0.0573, 0.7352], ["Al", 0.613, 0.2794, 0.8974], ["Er", 0.8683, 0.0889, 0.8219], ["O", 0.0086, 0.9882, 0.7316], ["O", 0.083, 0.684, 0.9116], ["Er", 0.1242, 0.2603, 0.8746], ["Al", 0.8315, 0.3955, 0.7085], ["O", 0.1881, 0.824, 0.9606], ["Al", 0.4729, 0.632, 0.637], ["O", 0.4452, 0.2504, 0.9117], ["O", 0.5174, 0.9975, 0.9614], ["O", 0.3121, 0.6101, 0.6238], ["N", 0.3299, 0.1296, 0.7514], ["Er", 0.8162, 0.8868, 0.6505], ["Al", 0.0499, 0.3665, 0.9414], ["N", 0.0234, 0.5414, 0.6301], ["O", 0.8861, 0.249, 0.787], ["Er", 0.6704, 0.5261, 0.9394], ["O", 0.6778, 0.6168, 0.837], ["Al", 0.0324, 0.6769, 0.9469], ["O", 0.9885, 0.0721, 0.6806], ["O", 0.9091, 0.7982, 0.6854], ["N", 0.6129, 0.8082, 0.6277], ["O", 0.6212, 0.2898, 0.8043], ["O", 0.641, 0.5675, 0.7028], ["Er", 0.7901, 0.3788, 0.7711], ["Al", 0.9758, 0.9446, 0.8824], ["Er", 0.3656, 0.0141, 0.9329], ["O", 0.9624, 0.5553, 0.7934], ["O", 0.0102, 0.0103, 0.9619], ["N", 0.6683, 0.322, 0.7287], ["O", 0.5501, 0.7107, 0.794], ["Al", 0.8175, 0.3652, 0.9414], ["O", 0.714, 0.8528, 0.9599], ["Al", 0.6177, 0.1508, 0.7091], ["O", 0.6826, 0.355, 0.9629], ["Er", 0.8939, 0.7149, 0.8074], ["Er", 0.3033, 0.3073, 0.9386], ["N", 0.7724, 0.6472, 0.7671], ["Er", 0.4736, 0.3413, 0.7228], ["Er", 0.6592, 0.9863, 0.9324], ["O", 0.4233, 0.6476, 0.6714], ["O", 0.1192, 0.408, 0.6691], ["O", 0.5025, 0.9392, 0.7836], ["Er", 0.5242, 0.99, 0.868], ["O", 0.9316, 0.0558, 0.8637], ["N", 0.8748, 0.695, 0.9582], ["Er", 0.5395, 0.6884, 0.7091], ["O", 0.6676, 0.3216, 0.631], ["O", 0.9635, 0.4967, 0.7328], ["Al", 0.2141, 0.2383, 0.81], ["O", 0.2926, 0.2043, 0.6253], ["Er", 0.0131, 0.7143, 0.6549], ["Al", 0.0302, 0.2793, 0.7664], ["O", 0.6814, 0.8938, 0.6858], ["N", 0.3566, 0.9233, 0.6237], ["O", 0.1005, 0.1683, 0.7793], ["N", 0.1609, 0.4136, 0.9095], ["N", 0.9974, 0.4961, 0.9577], ["O", 0.1268, 0.8398, 0.7984], ["N", 0.4757, 0.4803, 0.9588], ["Al", 0.3544, 0.1772, 0.8783], ["O", 0.1013, 0.29, 0.8283], ["Er", 0.4899, 0.8772, 0.6565], ["O", 0.1898, 0.9714, 0.6804]]}, "structure_after_r2scan": {"lattice_angstrom": [[9.567, 5.524, 0.0], [-9.567, 5.524, 0.0], [0.0, 0.0, 47.672]], "sites_fractional": [["Ga", 0.9978, 0.5041, 0.5919], ["Ga", 0.1722, 0.8388, 0.5851], ["Ga", 0.991, 0.9923, 0.5878], ["Ga", 0.1623, 0.3345, 0.5798], ["Ga", 0.3268, 0.6639, 0.587], ["Ga", 0.3218, 0.169, 0.5908], ["Ga", 0.4999, 0.498, 0.5897], ["Ga", 0.6558, 0.8302, 0.5896], ["Ga", 0.4844, 0.9936, 0.5918], ["Ga", 0.6618, 0.326, 0.5913], ["Ga", 0.8268, 0.6627, 0.5921], ["Ga", 0.8319, 0.1577, 0.5926], ["N", 0.1626, 0.6666, 0.5749], ["N", 0.3285, 0.0089, 0.574], ["N", 0.1566, 0.1633, 0.5741], ["N", 0.3347, 0.4986, 0.5741], ["N", 0.4902, 0.8311, 0.5746], ["N", 0.4962, 0.3301, 0.5771], ["N", 0.6645, 0.6645, 0.5758], ["N", 0.8259, 0.9936, 0.5749], ["N", 0.6625, 0.1598, 0.5777], ["N", 0.8276, 0.4969, 0.5772], ["N", 0.9964, 0.826, 0.576], ["N", 0.9945, 0.3357, 0.5756], ["Ga", 0.1658, 0.6658, 0.5338], ["Ga", 0.3346, 0.0023, 0.5338], ["Ga", 0.166, 0.1642, 0.5332], ["Ga", 0.3364, 0.5019, 0.533], ["Ga", 0.4998, 0.8343, 0.5344], ["Ga", 0.5001, 0.3328, 0.5353], ["Ga", 0.6673, 0.6671, 0.535], ["Ga", 0.8316, 0.9995, 0.5346], ["Ga", 0.6657, 0.1651, 0.536], ["Ga", 0.832, 0.4997, 0.5357], ["Ga", 0.9985, 0.8313, 0.5344], ["Ga", 0.9958, 0.3334, 0.5341], ["N", 0.0, 0.5, 0.5207], ["N", 0.1667, 0.8333, 0.5207], ["N", 0.0, 0.0, 0.5207], ["N", 0.1667, 0.3333, 0.5207], ["N", 0.3333, 0.6667, 0.5207], ["N", 0.3333, 0.1667, 0.5207], ["N", 0.5, 0.5, 0.5207], ["N", 0.6667, 0.8333, 0.5207], ["N", 0.5, 0.0, 0.5207], ["N", 0.6667, 0.3333, 0.5207], ["N", 0.8333, 0.6667, 0.5207], ["N", 0.8333, 0.1667, 0.5207], ["Ga", 0.0, 0.5, 0.4796], ["Ga", 0.1667, 0.8333, 0.4796], ["Ga", 0.0, 0.0, 0.4796], ["Ga", 0.1667, 0.3333, 0.4796], ["Ga", 0.3333, 0.6667, 0.4796], ["Ga", 0.3333, 0.1667, 0.4796], ["Ga", 0.5, 0.5, 0.4796], ["Ga", 0.6667, 0.8333, 0.4796], ["Ga", 0.5, 0.0, 0.4796], ["Ga", 0.6667, 0.3333, 0.4796], ["Ga", 0.8333, 0.6667, 0.4796], ["Ga", 0.8333, 0.1667, 0.4796], ["N", 0.1667, 0.6667, 0.4662], ["N", 0.3333, 1.0, 0.4662], ["N", 0.1667, 0.1667, 0.4662], ["N", 0.3333, 0.5, 0.4662], ["N", 0.5, 0.8333, 0.4662], ["N", 0.5, 0.3333, 0.4662], ["N", 0.6667, 0.6667, 0.4662], ["N", 0.8333, 1.0, 0.4662], ["N", 0.6667, 0.1667, 0.4662], ["N", 0.8333, 0.5, 0.4662], ["N", 0.0, 0.8333, 0.4662], ["N", 1.0, 0.3333, 0.4662], ["Ga", 0.1667, 0.6667, 0.4251], ["Ga", 0.3333, 1.0, 0.4251], ["Ga", 0.1667, 0.1667, 0.4251], ["Ga", 0.3333, 0.5, 0.4251], ["Ga", 0.5, 0.8333, 0.4251], ["Ga", 0.5, 0.3333, 0.4251], ["Ga", 0.6667, 0.6667, 0.4251], ["Ga", 0.8333, 1.0, 0.4251], ["Ga", 0.6667, 0.1667, 0.4251], ["Ga", 0.8333, 0.5, 0.4251], ["Ga", 0.0, 0.8333, 0.4251], ["Ga", 1.0, 0.3333, 0.4251], ["N", 0.0, 0.5, 0.4117], ["N", 0.1667, 0.8333, 0.4117], ["N", 0.0, 0.0, 0.4117], ["N", 0.1667, 0.3333, 0.4117], ["N", 0.3333, 0.6667, 0.4117], ["N", 0.3333, 0.1667, 0.4117], ["N", 0.5, 0.5, 0.4117], ["N", 0.6667, 0.8333, 0.4117], ["N", 0.5, 0.0, 0.4117], ["N", 0.6667, 0.3333, 0.4117], ["N", 0.8333, 0.6667, 0.4117], ["N", 0.8333, 0.1667, 0.4117], ["Ga", 0.0, 0.5, 0.3706], ["Ga", 0.1667, 0.8333, 0.3706], ["Ga", 0.0, 0.0, 0.3706], ["Ga", 0.1667, 0.3333, 0.3706], ["Ga", 0.3333, 0.6667, 0.3706], ["Ga", 0.3333, 0.1667, 0.3706], ["Ga", 0.5, 0.5, 0.3706], ["Ga", 0.6667, 0.8333, 0.3706], ["Ga", 0.5, 0.0, 0.3706], ["Ga", 0.6667, 0.3333, 0.3706], ["Ga", 0.8333, 0.6667, 0.3706], ["Ga", 0.8333, 0.1667, 0.3706], ["N", 0.1667, 0.6667, 0.3572], ["N", 0.3333, 1.0, 0.3572], ["N", 0.1667, 0.1667, 0.3572], ["N", 0.3333, 0.5, 0.3572], ["N", 0.5, 0.8333, 0.3572], ["N", 0.5, 0.3333, 0.3572], ["N", 0.6667, 0.6667, 0.3572], ["N", 0.8333, 1.0, 0.3572], ["N", 0.6667, 0.1667, 0.3572], ["N", 0.8333, 0.5, 0.3572], ["N", 0.0, 0.8333, 0.3572], ["N", 1.0, 0.3333, 0.3572], ["H", 0.3333, 1.0, 0.3358], ["H", 0.1667, 0.1667, 0.3358], ["H", 0.3333, 0.5, 0.3358], ["H", 0.5, 0.8333, 0.3358], ["H", 0.6667, 0.6667, 0.3358], ["H", 0.6667, 0.1667, 0.3358], ["H", 0.8333, 0.5, 0.3358], ["H", 0.0, 0.8333, 0.3358], ["H", 1.0, 0.3333, 0.3358], ["Ga", 0.0026, 0.4994, 0.9989], ["Ga", 0.1706, 0.8376, 0.9992], ["Ga", 0.0064, 0.0044, 0.9978], ["Ga", 0.1683, 0.3317, 0.0038], ["Ga", 0.3362, 0.6669, 0.0069], ["Ga", 0.3341, 0.1662, 0.9995], ["Ga", 0.5009, 0.5007, 0.9963], ["Ga", 0.6761, 0.834, 0.9984], ["Ga", 0.5029, 0.0007, 0.9987], ["Ga", 0.6675, 0.3369, 0.0019], ["Ga", 0.8417, 0.6692, 0.9977], ["Ga", 0.8401, 0.1737, 0.9973], ["N", 0.1688, 0.6684, 0.0133], ["N", 0.3381, 0.0002, 0.013], ["N", 0.1692, 0.1648, 0.0144], ["N", 0.3376, 0.5013, 0.0143], ["N", 0.5068, 0.8347, 0.0122], ["N", 0.4992, 0.3339, 0.0134], ["N", 0.6713, 0.6663, 0.0121], ["N", 0.8373, 0.0063, 0.0119], ["N", 0.6702, 0.1669, 0.012], ["N", 0.8391, 0.5035, 0.0137], ["N", 0.005, 0.8365, 0.0131], ["N", 0.0006, 0.3347, 0.0141], ["Ga", 0.1646, 0.6668, 0.0548], ["Ga", 0.3338, 0.0003, 0.054], ["Ga", 0.1665, 0.1646, 0.0547], ["Ga", 0.3349, 0.4989, 0.0554], ["Ga", 0.5034, 0.8357, 0.0546], ["Ga", 0.4992, 0.3335, 0.054], ["Ga", 0.6675, 0.666, 0.0532], ["Ga", 0.8348, 0.0018, 0.0533], ["Ga", 0.6679, 0.1668, 0.0537], ["Ga", 0.8344, 0.5017, 0.0542], ["Ga", 0.9999, 0.8337, 0.0537], ["Ga", 0.9986, 0.3331, 0.0546], ["N", 0.0, 0.5, 0.0679], ["N", 0.1667, 0.8333, 0.0679], ["N", 0.0, 0.0, 0.0679], ["N", 0.1667, 0.3333, 0.0679], ["N", 0.3333, 0.6667, 0.0679], ["N", 0.3333, 0.1667, 0.0679], ["N", 0.5, 0.5, 0.0679], ["N", 0.6667, 0.8333, 0.0679], ["N", 0.5, 0.0, 0.0679], ["N", 0.6667, 0.3333, 0.0679], ["N", 0.8333, 0.6667, 0.0679], ["N", 0.8333, 0.1667, 0.0679], ["Ga", 0.0, 0.5, 0.109], ["Ga", 0.1667, 0.8333, 0.109], ["Ga", 0.0, 0.0, 0.109], ["Ga", 0.1667, 0.3333, 0.109], ["Ga", 0.3333, 0.6667, 0.109], ["Ga", 0.3333, 0.1667, 0.109], ["Ga", 0.5, 0.5, 0.109], ["Ga", 0.6667, 0.8333, 0.109], ["Ga", 0.5, 0.0, 0.109], ["Ga", 0.6667, 0.3333, 0.109], ["Ga", 0.8333, 0.6667, 0.109], ["Ga", 0.8333, 0.1667, 0.109], ["N", 0.1667, 0.6667, 0.1224], ["N", 0.3333, 1.0, 0.1224], ["N", 0.1667, 0.1667, 0.1224], ["N", 0.3333, 0.5, 0.1224], ["N", 0.5, 0.8333, 0.1224], ["N", 0.5, 0.3333, 0.1224], ["N", 0.6667, 0.6667, 0.1224], ["N", 0.8333, 1.0, 0.1224], ["N", 0.6667, 0.1667, 0.1224], ["N", 0.8333, 0.5, 0.1224], ["N", 0.0, 0.8333, 0.1224], ["N", 1.0, 0.3333, 0.1224], ["Ga", 0.1667, 0.6667, 0.1634], ["Ga", 0.3333, 1.0, 0.1634], ["Ga", 0.1667, 0.1667, 0.1634], ["Ga", 0.3333, 0.5, 0.1634], ["Ga", 0.5, 0.8333, 0.1634], ["Ga", 0.5, 0.3333, 0.1634], ["Ga", 0.6667, 0.6667, 0.1634], ["Ga", 0.8333, 1.0, 0.1634], ["Ga", 0.6667, 0.1667, 0.1634], ["Ga", 0.8333, 0.5, 0.1634], ["Ga", 0.0, 0.8333, 0.1634], ["Ga", 1.0, 0.3333, 0.1634], ["N", 0.0, 0.5, 0.1769], ["N", 0.1667, 0.8333, 0.1769], ["N", 0.0, 0.0, 0.1769], ["N", 0.1667, 0.3333, 0.1769], ["N", 0.3333, 0.6667, 0.1769], ["N", 0.3333, 0.1667, 0.1769], ["N", 0.5, 0.5, 0.1769], ["N", 0.6667, 0.8333, 0.1769], ["N", 0.5, 0.0, 0.1769], ["N", 0.6667, 0.3333, 0.1769], ["N", 0.8333, 0.6667, 0.1769], ["N", 0.8333, 0.1667, 0.1769], ["Ga", 0.0, 0.5, 0.2179], ["Ga", 0.1667, 0.8333, 0.2179], ["Ga", 0.0, 0.0, 0.2179], ["Ga", 0.1667, 0.3333, 0.2179], ["Ga", 0.3333, 0.6667, 0.2179], ["Ga", 0.3333, 0.1667, 0.2179], ["Ga", 0.5, 0.5, 0.2179], ["Ga", 0.6667, 0.8333, 0.2179], ["Ga", 0.5, 0.0, 0.2179], ["Ga", 0.6667, 0.3333, 0.2179], ["Ga", 0.8333, 0.6667, 0.2179], ["Ga", 0.8333, 0.1667, 0.2179], ["N", 0.1667, 0.6667, 0.2313], ["N", 0.3333, 1.0, 0.2313], ["N", 0.1667, 0.1667, 0.2313], ["N", 0.3333, 0.5, 0.2313], ["N", 0.5, 0.8333, 0.2313], ["N", 0.5, 0.3333, 0.2313], ["N", 0.6667, 0.6667, 0.2313], ["N", 0.8333, 1.0, 0.2313], ["N", 0.6667, 0.1667, 0.2313], ["N", 0.8333, 0.5, 0.2313], ["N", 0.0, 0.8333, 0.2313], ["N", 1.0, 0.3333, 0.2313], ["H", 0.3333, 1.0, 0.2527], ["H", 0.1667, 0.1667, 0.2527], ["H", 0.3333, 0.5, 0.2527], ["H", 0.5, 0.8333, 0.2527], ["H", 0.6667, 0.6667, 0.2527], ["H", 0.6667, 0.1667, 0.2527], ["H", 0.8333, 0.5, 0.2527], ["H", 0.0, 0.8333, 0.2527], ["H", 1.0, 0.3333, 0.2527], ["N", 0.8726, 0.1628, 0.6311], ["O", 0.6668, 0.8339, 0.7441], ["N", 0.5577, 0.2603, 0.8631], ["O", 0.3303, 0.0135, 0.8857], ["N", 0.3609, 0.7323, 0.7374], ["Er", 0.484, 0.3927, 0.8339], ["Er", 0.2278, 0.6123, 0.8982], ["Al", 0.6784, 0.2679, 0.8361], ["O", 0.0843, 0.7849, 0.731], ["O", 0.7706, 0.2217, 0.694], ["O", 0.3475, 0.4694, 0.7286], ["O", 0.8259, 0.8291, 0.9094], ["Al", 0.6176, 0.7478, 0.8239], ["Er", 0.9262, 0.5696, 0.8766], ["N", 0.7912, 0.869, 0.8061], ["O", 0.4336, 0.812, 0.904], ["O", 0.8276, 0.492, 0.6823], ["Al", 0.0388, 0.9391, 0.6984], ["O", 0.1208, 0.4654, 0.7664], ["O", 0.823, 0.6703, 0.632], ["O", 0.4983, 0.51, 0.6297], ["O", 0.114, 0.5741, 0.8607], ["Er", 0.3557, 0.0826, 0.6572], ["O", 0.6209, 0.1033, 0.9054], ["Er", 0.0824, 0.1861, 0.6463], ["O", 0.2539, 0.659, 0.8029], ["O", 0.153, 0.6378, 0.6815], ["O", 0.3117, 0.1438, 0.9612], ["Er", 0.8435, 0.3229, 0.6508], ["O", 0.2608, 0.1403, 0.8214], ["Er", 0.8268, 0.0418, 0.7167], ["Er", 0.0444, 0.4674, 0.8201], ["Al", 0.1312, 0.0862, 0.7548], ["N", 0.463, 0.0136, 0.6901], ["Al", 0.3975, 0.8189, 0.8134], ["O", 0.3285, 0.3085, 0.8712], ["O", 0.3392, 0.4046, 0.8038], ["Al", 0.5227, 0.8813, 0.7531], ["Er", 0.1764, 0.9428, 0.8461], ["O", 0.9923, 0.2577, 0.7296], ["Er", 0.1567, 0.465, 0.7134], ["O", 0.3575, 0.935, 0.8321], ["Al", 0.1689, 0.549, 0.6507], ["O", 0.1594, 0.3228, 0.9661], ["Er", 0.3406, 0.5521, 0.7721], ["O", 0.4479, 0.2845, 0.68], ["Al", 0.8571, 0.8444, 0.9457], ["O", 0.6778, 0.1098, 0.8379], ["O", 0.8617, 0.2245, 0.956], ["Er", 0.39, 0.0898, 0.7907], ["Al", 0.7028, 0.7609, 0.7737], ["O", 0.5125, 0.8105, 0.839], ["Er", 0.844, 0.6508, 0.7249], ["O", 0.1051, 0.0358, 0.8819], ["Er", 0.126, 0.6995, 0.7696], ["Er", 0.2715, 0.8281, 0.7065], ["O", 0.9502, 0.7784, 0.8578], ["Er", 0.6187, 0.4592, 0.6598], ["O", 0.9944, 0.9803, 0.6257], ["O", 0.8445, 0.4139, 0.8425], ["N", 0.7879, 0.4202, 0.9111], ["O", 0.642, 0.0434, 0.7378], ["Al", 0.6323, 0.2662, 0.8985], ["Er", 0.8431, 0.0822, 0.8221], ["O", 0.9954, 0.9814, 0.7324], ["O", 0.0809, 0.6773, 0.9105], ["Er", 0.0986, 0.2261, 0.8756], ["Al", 0.8005, 0.378, 0.7116], ["O", 0.1768, 0.8229, 0.9601], ["Al", 0.4689, 0.6485, 0.6388], ["O", 0.4707, 0.2554, 0.9157], ["O", 0.4941, 0.9822, 0.9597], ["O", 0.3019, 0.6032, 0.6245], ["N", 0.3123, 0.1473, 0.7535], ["Er", 0.8175, 0.8645, 0.6519], ["Al", 0.0535, 0.3584, 0.945], ["N", 0.0135, 0.5274, 0.6313], ["O", 0.8765, 0.2677, 0.7906], ["Er", 0.6669, 0.5088, 0.9374], ["O", 0.6314, 0.6065, 0.8369], ["Al", 0.0273, 0.6714, 0.9457], ["O", 0.9919, 0.0546, 0.6812], ["O", 0.894, 0.7794, 0.6871], ["N", 0.6222, 0.8109, 0.6281], ["O", 0.5888, 0.2895, 0.8054], ["O", 0.6194, 0.5569, 0.7023], ["Er", 0.7617, 0.4115, 0.7733], ["Al", 0.9236, 0.9066, 0.8792], ["Er", 0.3396, 0.0038, 0.9348], ["O", 0.9516, 0.5678, 0.796], ["O", 0.9943, 0.9935, 0.96], ["N", 0.6377, 0.3041, 0.732], ["O", 0.5333, 0.7045, 0.7899], ["Al", 0.8249, 0.3638, 0.9453], ["O", 0.7001, 0.8431, 0.9594], ["Al", 0.5949, 0.1336, 0.714], ["O", 0.6839, 0.3562, 0.9637], ["Er", 0.8872, 0.7249, 0.8105], ["Er", 0.3095, 0.3165, 0.9377], ["N", 0.7594, 0.6297, 0.7686], ["Er", 0.4546, 0.3349, 0.7228], ["Er", 0.6102, 0.9353, 0.9304], ["O", 0.4276, 0.6903, 0.6717], ["O", 0.1284, 0.3908, 0.6689], ["O", 0.4575, 0.9288, 0.783], ["Er", 0.5043, 0.9768, 0.8673], ["O", 0.8844, 0.0304, 0.8637], ["N", 0.8642, 0.6813, 0.9571], ["Er", 0.5277, 0.6879, 0.7095], ["O", 0.6674, 0.3281, 0.631], ["O", 0.9186, 0.4971, 0.7362], ["Al", 0.1897, 0.2439, 0.8089], ["O", 0.2783, 0.1864, 0.6276], ["Er", 0.9918, 0.6829, 0.6598], ["Al", 0.0009, 0.2867, 0.7656], ["O", 0.6933, 0.8916, 0.6864], ["N", 0.4097, 0.9574, 0.628], ["O", 0.0762, 0.1774, 0.7786], ["N", 0.1442, 0.3829, 0.9114], ["N", 0.007, 0.4983, 0.9583], ["O", 0.1103, 0.8547, 0.8004], ["N", 0.4816, 0.4854, 0.9576], ["Al", 0.3906, 0.1965, 0.8818], ["O", 0.073, 0.2691, 0.8312], ["Er", 0.5567, 0.9345, 0.6578], ["O", 0.1647, 0.9219, 0.678]]}, "definitions": "The barrier for holes is the channel's valence edge less the insulator's, and that for electrons is the insulator's conduction edge less the channel's. By our own rule, the glass's valence edge passes over one filled level for every 20 anions, which in oxides usually puts it 0.2 to 0.7 eV under the highest, and with nitrogen can put it further. Its conduction edge passes over up to as many empty levels that are spread over fewer than ten atoms.", "run_times": ["r²SCAN and HSE06 on the channel's crystal in our DFT code (4 atoms): 11 s on 16 vCPUs (Intel Xeon).", "melt, quench and vibrations of the glass with PET-MAD, 6 runs (111 atoms): 1,157 to 2,436 s each on 4 vCPUs (AMD EPYC, Intel Xeon).", "r²SCAN relaxation of the glass in our DFT code, 6 runs (111 atoms): 177 to 427 s each on 16 vCPUs (AMD EPYC, Intel Xeon).", "levels of the glass in our DFT code, once with HSE06 and twice with dielectric-dependent PBE0, 6 runs (111 atoms): 336 to 546 s each on 16 vCPUs (Intel Xeon).", "melt and quench of the insulator on the channel with PET-MAD, 10 runs (294 atoms): 498 to 1,694 s each on 16 vCPUs (AMD EPYC, Intel Xeon).", "r²SCAN relaxation of the stack in our DFT code, 10 runs (384 atoms): 398 to 1,455 s each on 16 vCPUs (Intel Xeon)."]}